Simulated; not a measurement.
{"series": "Exchange of hydroxide, oxide or water for C₂H₄O₂, to give M(VI) with 2 × acetate, at a net charge of 0", "what_changes": "the element M", "about": "These values are gathered from the members' own records, and the series may have further members that aren't given here. A pair of members is compared in the methods that have both. The methods disagree on it if two put it in opposite orders, each by more than any stated margin, and it's otherwise too close to tell if one is within that margin. Signs are counted likewise. A percentage is null where the mean size is within the margin. Agreement between methods doesn't show that they're right.", "quantities": [{"quantity": "log₁₀ K of exchange, with 12 outer waters", "methods_and_checks": ["Single points in def2-TZVPD and SMD water, with any CCSD(T) in a local approximation (DLPNO) and near its basis limit, on B3LYP-D4's structures and vibrations of the lowest forms that a learned potential proposed, at 25 °C. Any CCSD(T) has ωB97M-V's outer waters. All methods share their arrangements, which scatter by about 6 kJ/mol a solute, so small differences between members may be chance. We found too few measured constants of this sort to check it. As a rough guide, this is the check of our binding constants. Against 553 binding constants that were measured, or follow from measured constants, ωB97M-V's values with 12 outer waters were 2.5 powers of ten off on average (50% of their mean size), with a mean error of +1.8.", "The local approximation can err more for a metal's oxo ions than for other species. On seven such reactions it was within 0.04 eV of canonical CCSD(T) for four, and off by 1.0, 2.2 and 2.3 powers of ten for the rest, the last being for HMnO₄'s pKa with no outer waters, which it puts at −2.0 against the canonical −4.3 (about 50% off)."], "members": [{"member": "Mo", "note": "[MoO₂(C₂H₃O₂)(OH)(H₂O)₂] + C₂H₄O₂ ⇌ [MoO₂(C₂H₃O₂)(C₂H₄O₂)(OH)(H₂O)] + H₂O.", "ωB97M-V": -1.8, "PBE0-D3(BJ)": -3.8, "r²SCAN-D4": -4.4, "CCSD(T)": -1.0}, {"member": "W", "note": "[WO₂(C₂H₃O₂)(OH)(H₂O)₂] + C₂H₄O₂ ⇌ [WO₂(C₂H₄O₂)₂(OH)₂] + H₂O.", "ωB97M-V": -3.5, "PBE0-D3(BJ)": -3.8, "r²SCAN-D4": -4.1, "CCSD(T)": -4.0}], "agreement": {"margin": 0.5, "all methods": {"on_each_member's_sign": {"agree": 2, "disagree": 0}, "on_each_pair's_order": {"agree": 0, "disagree": 0, "too_close_to_tell": 1}}, "PBE0-D3(BJ) against ωB97M-V": {"on_each_member's_sign": {"agree": 2, "disagree": 0}, "on_each_pair's_order": {"agree": 0, "disagree": 0, "too_close_to_tell": 1}, "mean_difference": -1.15, "mean_absolute_difference_as_percent_of_the_mean_size": 43.4, "mean_absolute_difference_in_changes_between_members_as_percent_of_their_mean_size": 100.0}, "r²SCAN-D4 against ωB97M-V": {"on_each_member's_sign": {"agree": 2, "disagree": 0}, "on_each_pair's_order": {"agree": 0, "disagree": 0, "too_close_to_tell": 1}, "mean_difference": -1.6, "mean_absolute_difference_as_percent_of_the_mean_size": 60.4, "mean_absolute_difference_in_changes_between_members_as_percent_of_their_mean_size": 117.6}, "CCSD(T) against ωB97M-V": {"on_each_member's_sign": {"agree": 2, "disagree": 0}, "on_each_pair's_order": {"agree": 1, "disagree": 0}, "mean_difference": 0.15, "mean_absolute_difference_as_percent_of_the_mean_size": 24.5, "mean_absolute_difference_in_changes_between_members_as_percent_of_their_mean_size": 76.5}}}, {"quantity": "log₁₀ K of exchange, with no outer waters", "methods_and_checks": ["Single points in def2-TZVPD and SMD water, with any CCSD(T) in a local approximation (DLPNO) and near its basis limit, on B3LYP-D4's structures and vibrations of the lowest forms that a learned potential proposed, at 25 °C. Each species' form was chosen by ωB97M-V, allowing for outer waters, and so needn't be its lowest without them, or in another method. We found too few measured constants of this sort to check it. As a rough guide, this is the check of our binding constants. Against 553 binding constants that were measured, or follow from measured constants, ωB97M-V's values with no outer waters were 9.3 powers of ten off on average (185% of their mean size), with a mean error of +9.3.", "The local approximation can err more for a metal's oxo ions than for other species. On seven such reactions it was within 0.04 eV of canonical CCSD(T) for four, and off by 1.0, 2.2 and 2.3 powers of ten for the rest, the last being for HMnO₄'s pKa with no outer waters, which it puts at −2.0 against the canonical −4.3 (about 50% off)."], "members": [{"member": "Mo", "note": "[MoO₂(C₂H₃O₂)(OH)(H₂O)₂] + C₂H₄O₂ ⇌ [MoO₂(C₂H₃O₂)(C₂H₄O₂)(OH)(H₂O)] + H₂O.", "ωB97M-V": -1.1, "PBE0-D3(BJ)": -1.7, "r²SCAN-D4": -2.0, "LC-ωPBE-D3(BJ)": -1.1, "CCSD(T)": -0.4}, {"member": "W", "note": "[WO₂(C₂H₃O₂)(OH)(H₂O)₂] + C₂H₄O₂ ⇌ [WO₂(C₂H₄O₂)₂(OH)₂] + H₂O.", "ωB97M-V": -1.1, "PBE0-D3(BJ)": -1.0, "r²SCAN-D4": -1.0, "LC-ωPBE-D3(BJ)": -1.0, "CCSD(T)": -1.7}], "agreement": {"margin": 0.5, "all methods": {"on_each_member's_sign": {"agree": 1, "disagree": 0, "too_close_to_tell": 1}, "on_each_pair's_order": {"agree": 0, "disagree": 1}}, "PBE0-D3(BJ) against ωB97M-V": {"on_each_member's_sign": {"agree": 2, "disagree": 0}, "on_each_pair's_order": {"agree": 0, "disagree": 0, "too_close_to_tell": 1}, "mean_difference": -0.25, "mean_absolute_difference_as_percent_of_the_mean_size": 31.8, "mean_absolute_difference_in_changes_between_members_as_percent_of_their_mean_size": null}, "r²SCAN-D4 against ωB97M-V": {"on_each_member's_sign": {"agree": 2, "disagree": 0}, "on_each_pair's_order": {"agree": 0, "disagree": 0, "too_close_to_tell": 1}, "mean_difference": -0.4, "mean_absolute_difference_as_percent_of_the_mean_size": 45.5, "mean_absolute_difference_in_changes_between_members_as_percent_of_their_mean_size": null}, "LC-ωPBE-D3(BJ) against ωB97M-V": {"on_each_member's_sign": {"agree": 2, "disagree": 0}, "on_each_pair's_order": {"agree": 0, "disagree": 0, "too_close_to_tell": 1}, "mean_difference": 0.05, "mean_absolute_difference_as_percent_of_the_mean_size": 4.5, "mean_absolute_difference_in_changes_between_members_as_percent_of_their_mean_size": null}, "CCSD(T) against ωB97M-V": {"on_each_member's_sign": {"agree": 1, "disagree": 0, "too_close_to_tell": 1}, "on_each_pair's_order": {"agree": 0, "disagree": 0, "too_close_to_tell": 1}, "mean_difference": 0.05, "mean_absolute_difference_as_percent_of_the_mean_size": 59.1, "mean_absolute_difference_in_changes_between_members_as_percent_of_their_mean_size": null}}}, {"quantity": "the product's shortest bond from the centre to that ligand, in Å", "methods_and_checks": ["B3LYP-D4 in C-PCM water, with no outer waters. Each species' form was chosen by ωB97M-V, allowing for outer waters, and so needn't be its lowest without them, or in another method."], "members": [{"member": "Mo", "note": "In [MoO₂(C₂H₃O₂)(C₂H₄O₂)(OH)(H₂O)].", "B3LYP-D4": 2.007}, {"member": "W", "note": "In [WO₂(C₂H₄O₂)₂(OH)₂].", "B3LYP-D4": 2.31}]}]}